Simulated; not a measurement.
{"formula": "LaAgSn", "space_group": "P6_3mc", "property": "Bader charges", "method": {"name": "r²SCAN, with Bader's analysis of the density", "program": "our DFT code", "known_error": "In our tests on over 100 crystals, our DFT code's and VASP's mean charges of an element differed by 0.01 e in the median, and by about 0.3 e at most, in perchlorates, where our DFT code's match a calculation with all the electrons."}, "notes": ["A Bader charge is not an oxidation state: in a salt it's usually smaller, and in an alloy it also counts how the atoms share the space.", "Our own script averages the atoms' charges, and gives any maximum of the density on a bond between two like atoms of a non-metal or metalloid to those atoms.", "Electrons between the atoms, as in an electride, count as an atom's unless the density has a maximum there.", "The values leave out spin–orbit coupling."], "caution": "The crystal's structure or ground state is in some doubt; see the notes after the results.", "structure": {"cell": {"a": 4.82, "c": 7.992}, "sites": [["La", "2a", 0, 0, 0], ["Ag", "2b", "1/3", "2/3", 0.209], ["Sn", "2b", "1/3", "2/3", 0.78]], "relaxed_in": "r²SCAN", "starting_structure": "a calculated one from the Open Quantum Materials Database"}, "values": {"mean_charges_e": {"La": 1.5, "Ag": -0.66, "Sn": -0.84}, "mean_basin_volumes_Å3": {"La": 23.9, "Ag": 24.9, "Sn": 31.6}}, "ground_state": {"method": "r²SCAN", "program": "our DFT code", "energy_above_hull_meV_per_atom": 0, "magnetic_order": "none"}, "notes_on_the_results": {"notes": ["The remaining notes are on the crystal's structure and ground state.", "Learned potentials relaxed some other structures of this formula and put them higher, and DFT didn't calculate them, so one may still be lower."]}, "run_times": {"this_property": ["Our DFT code, r²SCAN single point with Bader charges (6 atoms, 700 k-points): 22 s on 4 vCPUs (AMD EPYC)."]}}